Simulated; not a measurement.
{"formula": "La2RuPdN", "space_group": "P4/mmm", "property": "Mössbauer parameters", "of": {"nucleus": "99Ru"}, "method": {"name": "r²SCAN", "program": "dft", "known_error": "In our tests its isomer shifts missed 11 measured ones by 0.06 mm/s on average, of a range of 1.9."}, "notes": ["The parameters are for atoms at rest. Velocities are for the γ ray of 89.4 keV. The coupling is eQVzz, for the excited level's tabulated quadrupole moment Q of +231 mb (Stone, IAEA, INDC(NDS)-0833, 2021).", "The isomer shift is against Ru metal, from the density at the nucleus by a straight line that is fitted to the measured shifts of 11 sites. Four of those are complex ions, which we calculated in salts of our own choice. We haven't compared this nucleus's calculated couplings with measured ones."], "structure": {"cell": {"a": 5.236, "c": 3.806}, "sites": [["La", "2e", 0, 0.5, 0.5], ["Ru", "1a", 0, 0, 0], ["Pd", "1c", 0.5, 0.5, 0], ["N", "1b", 0, 0, 0.5]], "relaxed_in": "r²SCAN", "starting_structure": "a calculated one from the Alexandria database"}, "values": {"sites": {"Ru": {"isomer_shift_mm_per_s": 0.04, "quadrupole_coupling_mm_per_s": -1.64, "Vzz_1e21_V_per_m2": -21.1, "asymmetry": 0, "Vzz_axis": "along c (towards a neighbouring N)"}}}, "ground_state": {"method": "r²SCAN", "program": "dft", "energy_above_hull_meV_per_atom": 92, "magnetic_order": "none"}, "notes_on_the_results": {"notes": ["By Löwdin's projections, Ru's d orbitals hold 7.14 electrons, and dxy + dx²−y² − (dxz + dyz)/2 − dz² is +0.78, with z along the axis of Vzz. These counts move charge from anions to cations, so they compare only between sites with like neighbours, and to about 0.03 electron. A positive imbalance makes Vzz more positive, but uneven p orbitals, which aren't counted, often outweigh it."]}, "run_times": {"this_property": ["r²SCAN single point with electric field gradients, 2 runs (5 atoms): 11 s (1,764 k-points) and 18 s (3,630 k-points) on 4 vCPUs (AMD EPYC).", "r²SCAN single point (5 atoms, 882 k-points): 23 s on 4 vCPUs (Intel Xeon).", "Together these used 3.5 vCPU-minutes."]}}